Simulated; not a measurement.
{"formula": "Li2SnTeO6", "space_group": "Pnn2", "property": "surface energy and band edges", "of": {"face": "(1 0 1)", "terminations": ["O, with O at 0.68 Å and Sn at 0.79 Å beneath it as cut", "Li, with O at 0.90 Å beneath it as cut"]}, "method": {"name": "r²SCAN on a slab", "program": "dft"}, "notes": ["The cut breaks 19.5 Li–O (1.94 to 2.39 Å) and 3.9 Sn–O (2.05 Å) bonds per nm², for the two new faces together.", "The slab's two sides differ, so its energy and stress are their means, and any pair of numbers is in the order of the terminations.", "The slab is bare and stoichiometric. A learned potential (PET-OMat) chose its cut.", "The values leave out spin–orbit coupling.", "The remaining notes are on the crystal's structure and ground state.", "The gap in r²SCAN is typically 20 to 30% too narrow, by our tests."], "caution": "Some of these results are doubtful; see the notes after them.", "values": {"mean_surface_energy_J_per_m2": null, "ionisation_energy_eV": null, "electron_affinity_eV": null}, "structure": {"cell": {"a": 4.915, "b": 5.208, "c": 8.541}, "sites": [["Li", "2a", 0, 0, 0], ["Li", "2b", 0, 0.5, 0.3814], ["Sn", "2a", 0, 0, 0.5929], ["Te", "2b", 0, 0.5, 0.7837], ["O", "4c", 0.208, 0.1886, 0.7765], ["O", "4c", 0.2069, 0.6615, 0.6152], ["O", "4c", 0.266, 0.1601, 0.4362]], "relaxed_in": "r²SCAN", "starting_structure": "a measured one from the Crystallography Open Database", "slab": {"atoms": 100, "thickness_A": 21.3, "surface_cell": {"a": 5.21, "b": 9.85, "gamma": 90.0}}}, "ground_state": {"method": "r²SCAN", "program": "dft", "energy_above_hull_meV_per_atom": 0, "magnetic_order": "none"}, "notes_on_the_results": {"notes": ["Those differ slightly, which adds to the error of any difference between the runs, and can by itself fail a check.", "As cut, the slab has an electric field inside, from a polar cut or from charge that passes between its sides, and it wasn't relaxed. Another termination of this face needn't have one. Such a field tilts a slab's levels, and makes its energy depend on its thickness. So its figures are unreliable, and none is given as a value.", "The remaining notes are on the crystal's structure and ground state.", "The crystal's relaxation moved far from the starting structure."], "on_the_method": {"known_error": "None applies, since it gives no value."}}, "run_times": {"this_property": ["The learned potential PET-OMat, first guess at the structure, which DFT may not use (20 atoms): 12 s on 4 vCPUs (Intel Xeon).", "The learned potential PET-OMat, screening and relaxations of candidate slabs, 4 runs (at most 128 atoms): from 2.6 min (1 face) to 13 min (12 faces) on 16 vCPUs (AMD EPYC), summing to 23 min.", "r²SCAN single point, 2 runs (100 atoms, cell with vacuum): 3.0 min (12 k-points) and 14 min (66 k-points) on 16 vCPUs (AMD EPYC).", "r²SCAN single point, 12 runs: from 20 s (20 atoms, 72 k-points) to 7.3 min (40 atoms, 576 k-points) on 4 vCPUs (Intel Xeon), summing to 19 min.", "r²SCAN single point, 2 runs (cell with vacuum): 5 s (120 atoms, 12 k-points) and 6 s (200 atoms, 6 k-points) on one H100 GPU.", "r²SCAN single point, 4 runs (cell with vacuum): from 11 s (60 atoms, 6 k-points) to 9.0 min (200 atoms, 36 k-points) on 16 vCPUs (AMD EPYC), summing to 16 min.", "r²SCAN relaxation in a fixed cell, 3 runs (8 k-points, cell with vacuum): from 43 s (60 atoms, 7 steps) to 3.4 min (60 atoms, 8 steps) on 4 vCPUs, summing to 5.3 min.", "r²SCAN relaxation in a fixed cell (100 atoms, 8 k-points, cell with vacuum, 5 steps): 6 s on one H100 GPU.", "r²SCAN single point with band energies, 2 runs (bands at 29 k-points, cell with vacuum): 49 s (60 atoms, 15 k-points) and 3.1 min (100 atoms, 12 k-points) on 16 vCPUs.", "r²SCAN single point with band energies, 2 runs (20 atoms, bands at 1 k-point): 10 s (32 k-points) and 15 s (24 k-points) on 4 vCPUs (Intel Xeon).", "HSE06 single point with band energies (20 atoms, 24 k-points, bands at 1 k-point): 14 s on 16 vCPUs (AMD EPYC).", "HSE06 single point, 2 runs (6 k-points, cell with vacuum): 50 s (40 atoms) and 78 s (60 atoms) on 16 vCPUs (AMD EPYC).", "Together these used 18 vCPU-hours and 18 s of an H100.", "These runs were for 5 cuts of its faces together."]}}